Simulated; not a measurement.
{"material": "amorphous SiO₂/largely crystalline HfO₂ with an oxide layer of 75% Nb and 25% Th", "family": "dipole layers between amorphous silica and largely crystalline hafnia", "design": {"dopant": "Nb", "codopant": "Th", "share": 25}, "added_cations_1e14_per_cm2": {"Nb": 5.44, "Th": 1.81}, "method": "Learned potentials made this structure. NEP89 quenched the two films, and PET-MAD relaxed them, and then, with every mass set to 25 u, melted the middle of the stack at 5000 K, held it at 3200 K for 4.5 ps, cooled it to 1400 K in 9 ps and then to 100 K, and relaxed it. r²SCAN at 500 eV (PAW, Γ point, dipole correction) then relaxed it for up to 12 steps, towards 0.12 eV/Å. Atoms tagged 0 stayed where the potentials put them, and those tagged 2 moved as one body. The undoped stacks' and crystalline oxides' values were calculated beforehand in the DFT code, with the same PAW files. A threshold shift is the vacuum step of a blank, which is the same stack with a layer of HfO₂, less this stack's.", "check_against_measurements": "This method missed its check: for six elements, differences between mean shifts were 0.32 V off, where 0.25 was allowed and predicting no change gives 0.44. That supports a large change's direction, and not its size. The other quantities are unchecked. No measured shift was compared for Nb. No measured shift was compared for Th.", "limits": "There is no silicon channel, gate metal or fixed charge, and the layer was put at the interface by hand. The potentials have no explicit long-range electrostatics. PET-MAD's energies favour large dipoles more than r²SCAN's do, so it probably exaggerates differences between layers. The slab's free faces can set its gap. The melt's height is fixed by an assumed volume for each oxide, which the added thickness mostly repeats.", "note": "This is one small glass. Its step scatters from glass to glass by 0.6 to 1.2 V, depending on the layer, so only the mean of many is a prediction. A state's shares are as the DFT code divides it among the atoms, and another division would give other shares.", "zero_of_the_shifts": "The blank only adds HfO₂ to HfO₂, which should shift nothing, yet its vacuum step lies 0.26 ± 0.05 V from that of the stack with no layer, for an unknown cause. So the zero of these shifts is unsure by about that much, and those from the blank were mostly more negative than the measured ones. This layer's mean shift is negative from the blank and positive from the stack with no layer, so the calculation doesn't show which way it moves a threshold.", "threshold_shift_of_all_cells_V": {"mean": -0.131, "standard_error": 0.058, "cells": 126, "mean_from_the_stack_with_no_layer": 0.15}, "r2SCAN": {"vacuum_step_hafnia_less_silica_eV": -1.291, "slab_gap_eV": 3.41, "highest_filled_state_shares": {"O": 0.93, "Si": 0.0, "Hf": 0.04, "Th": 0.02, "Nb": 0.01}, "lowest_empty_state_shares": {"O": 0.33, "Si": 0.0, "Hf": 0.04, "Th": 0.01, "Nb": 0.62}, "threshold_shift_V": -0.268, "largest_force_left_eV_per_angstrom": 0.182, "dopants": {"Nb": {"effective_coordination_number": 4.56, "oxygen_bond_angstrom": 1.909, "share_of_its_oxygens_on_Si": 0.28, "share_of_its_oxygens_on_Hf": 0.4}, "Th": {"effective_coordination_number": 6.54, "oxygen_bond_angstrom": 2.399, "share_of_its_oxygens_on_Si": 0.21, "share_of_its_oxygens_on_Hf": 0.36}}, "Si_O_Si_bridges": 44, "oxygens_on_one_Si": 8, "O_O_bonds": 0}, "structure_from_the_learned_potentials": {"cell_angstrom": [10.5, 10.5, 30.0], "elements": "O O Si O O O O Si Si O O Si O O O Si O O Si Si Si O O Si O O O Si O O Si Si O O O O O Si Si O O O Si Si O O Si O O Si O O O O O O O O O Si O Si Si O O O O Si Si O O Si O Hf O Hf O Hf Hf O O Hf Hf O O O O Hf O O O O O O O Hf O Hf O Hf O Hf O O Hf O O Hf O O O Hf O Hf O O O O O Hf O O O Hf O O O O Hf Hf O Hf Hf Hf O O O Hf O O O O O Hf O O Th O Nb O Nb O O O O Nb O O Th Nb O O Nb O O O O O O O Nb", "tags": "011101000101001110010010000011001100010010101110111010100001101011110111112211121121222211222112111112122111222222221111121112121221121222211222111111111111111111111111111", "positions_angstrom": [[2.293, 9.936, 7.351], [7.722, 0.6, 10.345], [6.618, 9.211, 13.546], [2.91, 4.79, 11.16], [10.026, 10.475, 7.556], [9.246, 7.016, 12.2], [7.614, 9.796, 6.247], [3.198, 8.731, 6.757], [0.568, 2.601, 8.824], [1.322, 2.865, 12.281], [9.346, 1.275, 5.459], [4.611, 9.51, 11.091], [1.461, 1.271, 8.832], [9.196, 4.045, 5.591], [6.235, 3.444, 13.73], [5.938, 7.043, 9.725], [6.978, 7.653, 13.24], [6.15, 9.936, 8.403], [1.002, 10.329, 8.25], [6.298, 3.958, 15.318], [3.392, 6.002, 7.633], [3.493, 7.612, 7.909], [7.17, 5.303, 12.25], [0.441, 7.893, 5.956], [5.853, 1.203, 6.441], [0.282, 7.858, 7.598], [1.754, 5.787, 7.699], [6.083, 5.442, 6.898], [5.076, 8.402, 9.996], [4.986, 0.451, 10.484], [0.398, 6.431, 8.408], [9.341, 2.633, 6.38], [7.333, 7.274, 10.518], [5.202, 3.684, 11.133], [2.081, 8.043, 5.684], [0.166, 2.857, 7.282], [4.703, 9.292, 6.275], [4.246, 4.716, 10.274], [6.062, 10.117, 6.786], [10.09, 9.16, 5.375], [0.91, 8.565, 17.041], [6.029, 2.026, 8.902], [1.502, 4.051, 11.253], [9.2, 10.286, 6.151], [0.999, 9.41, 9.631], [1.197, 3.816, 9.663], [1.458, 9.275, 11.189], [9.614, 5.577, 7.812], [2.371, 10.077, 18.599], [6.496, 3.835, 12.144], [9.709, 2.261, 9.751], [6.267, 6.156, 8.341], [2.647, 6.247, 17.12], [4.55, 5.86, 6.432], [3.035, 9.528, 11.378], [10.116, 6.56, 5.444], [7.469, 5.895, 6.125], [5.995, 3.833, 6.902], [8.076, 2.392, 7.36], [6.287, 0.592, 9.567], [5.498, 9.482, 12.417], [9.087, 5.544, 6.236], [8.654, 1.842, 10.909], [3.85, 4.76, 8.602], [1.269, 7.772, 11.814], [0.482, 5.145, 12.021], [4.995, 6.082, 10.583], [0.154, 6.671, 11.538], [6.465, 2.39, 7.384], [7.632, 3.014, 11.351], [0.15, 6.546, 9.942], [7.645, 6.815, 12.052], [6.376, 4.336, 20.887], [8.248, 0.484, 20.366], [4.651, 0.388, 22.615], [8.143, 1.65, 24.194], [6.794, 0.446, 16.754], [0.896, 5.811, 20.51], [2.922, 3.283, 19.313], [6.389, 2.801, 24.623], [4.72, 4.542, 18.918], [6.178, 8.482, 19.361], [9.889, 4.235, 23.092], [2.905, 1.868, 20.793], [4.65, 5.638, 22.61], [9.896, 0.359, 24.569], [1.139, 0.393, 22.611], [4.645, 6.897, 24.192], [9.826, 4.426, 20.963], [3.594, 0.708, 16.17], [9.898, 8.05, 24.621], [8.146, 8.366, 22.808], [4.648, 8.364, 22.803], [6.277, 9.683, 20.99], [6.502, 1.651, 20.511], [4.644, 1.65, 24.194], [8.061, 9.23, 19.131], [4.775, 5.762, 20.477], [5.11, 10.024, 18.662], [6.35, 3.065, 19.019], [9.463, 0.1, 15.972], [1.14, 1.65, 24.193], [10.382, 10.447, 18.692], [1.14, 3.117, 22.802], [1.142, 6.901, 24.188], [9.848, 1.733, 20.611], [1.354, 7.516, 19.548], [9.936, 3.074, 19.098], [6.399, 0.36, 24.566], [4.643, 3.112, 22.8], [2.892, 5.608, 24.554], [9.896, 9.487, 23.095], [8.139, 5.643, 22.611], [2.891, 4.231, 23.089], [8.14, 3.116, 22.804], [1.134, 5.641, 22.608], [4.577, 2.064, 18.935], [2.884, 4.828, 20.858], [6.542, 6.879, 20.577], [10.026, 8.504, 19.075], [2.941, 9.825, 21.026], [2.893, 8.048, 24.62], [10.057, 2.51, 17.103], [4.576, 0.602, 20.441], [9.587, 6.927, 20.399], [6.394, 5.608, 24.567], [8.132, 4.476, 18.832], [6.393, 8.05, 24.625], [2.796, 8.109, 18.166], [6.398, 9.483, 23.097], [8.151, 0.392, 22.613], [1.27, 0.451, 20.397], [8.11, 5.59, 20.524], [6.392, 4.235, 23.094], [6.588, 3.039, 16.652], [9.89, 2.802, 24.621], [2.893, 0.358, 24.562], [8.145, 6.898, 24.196], [2.892, 2.799, 24.619], [1.017, 4.486, 19.056], [10.018, 9.618, 20.955], [1.145, 8.367, 22.798], [9.889, 5.609, 24.564], [2.896, 9.483, 23.095], [8.121, 1.857, 18.63], [0.49, 10.206, 12.083], [1.227, 0.719, 16.953], [9.407, 6.981, 17.673], [10.216, 7.841, 15.676], [0.597, 1.352, 14.489], [3.053, 4.718, 16.188], [10.372, 6.155, 15.143], [1.294, 1.998, 18.948], [8.237, 7.938, 15.627], [8.031, 10.042, 13.487], [5.013, 10.148, 16.519], [4.146, 8.512, 16.763], [7.438, 5.146, 15.486], [0.0, 3.487, 13.992], [7.823, 6.526, 16.736], [2.76, 3.249, 17.231], [4.838, 4.674, 15.544], [9.898, 0.14, 13.594], [8.576, 2.455, 14.894], [0.116, 8.91, 14.224], [4.23, 7.45, 19.518], [9.376, 1.611, 12.363], [6.483, 7.1, 17.777], [1.862, 4.326, 14.834], [5.788, 9.478, 14.896], [8.334, 1.534, 16.496]]}, "structure_after_r2SCAN": {"cell_angstrom": [10.5, 10.5, 30.0], "elements": "O O Si O O O O Si Si O O Si O O O Si O O Si Si Si O O Si O O O Si O O Si Si O O O O O Si Si O O O Si Si O O Si O O Si O O O O O O O O O Si O Si Si O O O O Si Si O O Si O Hf O Hf O Hf Hf O O Hf Hf O O O O Hf O O O O O O O Hf O Hf O Hf O Hf O O Hf O O Hf O O O Hf O Hf O O O O O Hf O O O Hf O O O O Hf Hf O Hf Hf Hf O O O Hf O O O O O Hf O O Th O Nb O Nb O O O O Nb O O Th Nb O O Nb O O O O O O O Nb", "tags": "011101000101001110010010000011001100010010101110111010100001101011110111112211121121222211222112111112122111222222221111121112121221121222211222111111111111111111111111111", "positions_angstrom": [[2.293, 9.936, 7.351], [7.76, 0.488, 10.259], [6.617, 8.962, 13.39], [2.956, 4.67, 11.189], [10.026, 10.475, 7.556], [9.254, 6.862, 12.232], [7.614, 9.796, 6.247], [3.198, 8.731, 6.757], [0.568, 2.601, 8.824], [1.312, 2.724, 12.191], [9.346, 1.275, 5.459], [4.602, 9.456, 11.046], [1.461, 1.271, 8.832], [9.196, 4.045, 5.591], [6.338, 3.005, 13.48], [5.958, 6.984, 9.74], [6.837, 7.387, 13.129], [6.15, 9.936, 8.403], [1.002, 10.329, 8.25], [6.508, 3.468, 15.05], [3.392, 6.002, 7.633], [3.493, 7.612, 7.909], [7.223, 5.081, 12.222], [0.441, 7.893, 5.956], [5.853, 1.203, 6.441], [0.282, 7.858, 7.598], [1.754, 5.787, 7.699], [6.083, 5.442, 6.898], [5.139, 8.365, 9.968], [5.026, 0.414, 10.51], [0.398, 6.431, 8.408], [9.341, 2.633, 6.38], [7.38, 7.11, 10.498], [5.239, 3.596, 10.998], [2.081, 8.043, 5.684], [0.166, 2.857, 7.282], [4.703, 9.292, 6.275], [4.257, 4.672, 10.253], [6.062, 10.117, 6.786], [10.09, 9.16, 5.375], [0.946, 8.103, 16.763], [6.029, 2.026, 8.902], [1.528, 3.964, 11.236], [9.2, 10.286, 6.151], [0.998, 9.36, 9.583], [1.21, 3.813, 9.642], [1.449, 9.173, 11.133], [9.614, 5.577, 7.812], [2.331, 9.518, 18.339], [6.548, 3.635, 11.973], [9.73, 2.206, 9.689], [6.267, 6.156, 8.341], [2.938, 5.828, 16.935], [4.55, 5.86, 6.432], [3.022, 9.47, 11.29], [10.116, 6.56, 5.444], [7.469, 5.895, 6.125], [5.995, 3.833, 6.902], [8.076, 2.392, 7.36], [6.295, 0.58, 9.554], [5.417, 9.354, 12.41], [9.087, 5.544, 6.236], [8.703, 1.712, 10.816], [3.85, 4.76, 8.602], [1.31, 7.65, 11.733], [0.52, 5.041, 11.992], [4.983, 6.047, 10.597], [0.164, 6.559, 11.529], [6.465, 2.39, 7.384], [7.677, 2.903, 11.123], [0.084, 6.49, 9.932], [7.668, 6.601, 12.012], [6.647, 3.651, 20.506], [8.586, -0.15, 19.939], [4.892, -0.296, 22.231], [8.384, 0.966, 23.81], [6.85, -0.046, 16.925], [1.147, 5.222, 20.123], [3.146, 2.658, 18.92], [6.63, 2.117, 24.239], [4.961, 3.861, 18.567], [6.419, 7.813, 19.037], [10.13, 3.552, 22.708], [3.098, 1.229, 20.42], [4.891, 4.954, 22.226], [10.137, -0.324, 24.184], [1.38, -0.29, 22.227], [4.886, 6.214, 23.807], [10.065, 3.791, 20.558], [3.628, 0.352, 15.967], [10.139, 7.367, 24.237], [8.387, 7.682, 22.424], [4.889, 7.681, 22.419], [6.44, 9.01, 20.621], [6.72, 0.934, 20.099], [4.885, 0.966, 23.81], [8.282, 8.533, 18.823], [5.029, 5.065, 20.128], [4.979, 9.144, 18.391], [6.538, 2.398, 18.693], [9.445, -0.472, 15.702], [1.381, 0.967, 23.809], [10.309, 9.972, 18.358], [1.381, 2.434, 22.418], [1.383, 6.217, 23.804], [10.13, 1.15, 20.296], [1.61, 6.928, 19.186], [10.199, 2.51, 18.747], [6.64, -0.324, 24.182], [4.884, 2.428, 22.415], [3.133, 4.924, 24.169], [10.137, 8.804, 22.711], [8.38, 4.96, 22.227], [3.132, 3.547, 22.705], [8.381, 2.433, 22.42], [1.375, 4.957, 22.224], [4.77, 1.36, 18.554], [3.124, 4.157, 20.476], [6.792, 6.216, 20.195], [10.302, 7.925, 18.678], [3.176, 9.142, 20.64], [3.134, 7.364, 24.235], [10.16, 2.034, 16.705], [4.769, -0.069, 20.114], [9.841, 6.293, 19.972], [6.634, 4.924, 24.183], [8.317, 3.99, 18.37], [6.634, 7.366, 24.241], [3.159, 7.663, 18.016], [6.64, 8.8, 22.713], [8.392, -0.291, 22.229], [1.462, -0.107, 20.043], [8.373, 4.964, 20.131], [6.632, 3.551, 22.71], [6.726, 2.432, 16.306], [10.132, 2.118, 24.237], [3.134, -0.325, 24.178], [8.386, 6.214, 23.811], [3.133, 2.116, 24.235], [1.253, 3.93, 18.66], [10.291, 8.988, 20.574], [1.386, 7.684, 22.413], [10.13, 4.926, 24.179], [3.137, 8.8, 22.71], [8.4, 1.389, 18.37], [0.436, 10.054, 12.009], [1.277, 0.1, 16.552], [9.615, 6.41, 17.317], [10.315, 7.394, 15.338], [0.715, 1.031, 14.377], [3.343, 4.356, 15.935], [10.576, 5.7, 14.777], [1.483, 1.429, 18.518], [8.358, 7.307, 15.298], [8.062, 9.69, 13.196], [5.018, 9.772, 16.351], [4.042, 8.184, 16.289], [7.851, 4.444, 15.197], [0.123, 3.21, 14.011], [8.035, 5.887, 16.462], [3.028, 2.842, 16.885], [5.177, 4.358, 15.363], [9.814, -0.044, 13.512], [8.652, 1.67, 14.585], [0.238, 8.67, 14.092], [4.485, 6.74, 19.24], [9.395, 1.457, 12.257], [6.616, 6.503, 17.373], [2.128, 4.022, 14.597], [6.002, 9.291, 14.824], [8.376, 0.968, 16.309]]}, "run_times": ["melt and quench of 2 cells with the learned potential PET-MAD, 64 runs (171 atoms): 2,318 to 5,538 s each on 4 vCPUs (AMD EPYC, Intel Xeon).", "r²SCAN relaxation, 128 runs (171 atoms): 137 to 704 s each on 16 vCPUs (AMD EPYC, Intel Xeon).", "HSE06 single point, 4 runs (171 atoms): 494 to 1,164 s each on 16 vCPUs (AMD EPYC, Intel Xeon)."]}